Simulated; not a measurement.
{"formula": "Rb3Ac3PuS8", "space_group": "R-3m", "property": "magnetic ground state among collinear orders", "method": {"name": "r²SCAN+rVV10", "program": "dft", "known_error": "On compounds of Ce, Yb and the actinides in our tests, it told rightly whether a magnet has a net moment or is an antiferromagnet in 29 of 41, and gave moments to 30 of 43 that have no magnetic order."}, "notes": ["The moments are spins alone, and a site's is that within a sphere whose radius is about 0.4 of its atom's shortest bond.", "A label such as S2 counts that element's sites, in the structure's order.", "The values with spin–orbit coupling rest on a further run, with no atom moved and the spins started along c. All the others leave it out. A small change in an actinide's spin doesn't show that the coupling matters little.", "A partly filled 5f shell has several states in r²SCAN, and a calculation can end in one that is up to 0.1 eV per atom above the lowest, with another gap and another ranking of the magnetic orders.", "The moments on plutonium are the spins alone, without the orbital moment, which opposes the spin and is usually as large or larger. The real moments on plutonium, and their order, may be quite different, or they may vanish. With five 5f electrons plutonium's real moment is about 1 μB at most, and with six it is zero, so a larger spin here doesn't mean a larger real moment.", "r²SCAN puts the filled 5f levels of plutonium too high and the empty ones too low, so the real gap may be much wider than r²SCAN's.", "With spin–orbit coupling a gap in r²SCAN+rVV10 is usually too narrow, so it needn't be nearer the real one than the gap without."], "caution": "Some of these results are doubtful; see the notes after them.", "values": {"magnetic_order": "ferromagnetic", "kind_of_order_is_decided_in_this_method": false, "net_moment_μB_per_formula_unit": 4.0, "magnetisation_T": 0.093, "site_moments_μB": {"Pu": 4.02, "S2": -0.04}, "with_spin_orbit": {"sizes_of_spin_moments_μB": {"Pu": 3.81}, "net_spin_moment_μB_per_formula_unit": 3.86}, "without_it_on_the_same_k_points": {"sizes_of_spin_moments_μB": {"Pu": 4.02}, "net_spin_moment_μB_per_formula_unit": 4.0}, "list_of_orders_from_another_structure_or_filling": [{"order": "spins opposed in 2/3 of the Pu–Pu pairs at 8.72 Å and 1/3 at 9.15 Å", "energy_meV_per_magnetic_atom": -66}, {"order": "spins opposed in 2/3 of the Pu–Pu pairs at 8.72 Å and 2/3 at 9.15 Å", "energy_meV_per_magnetic_atom": -66}, {"order": "spins opposed in none of the Pu–Pu pairs at 8.72 Å and all at 9.15 Å", "energy_meV_per_magnetic_atom": -0.2}, {"order": "parallel spins", "energy_meV_per_magnetic_atom": 0}]}, "structure": {"cell": {"a": 8.697, "c": 23.019}, "sites": [["Rb", "9d", 0.5, 0, 0.5], ["Ac", "9e", 0.5, 0, 0], ["Pu", "3a", 0, 0, 0], ["S", "6c", 0, 0, 0.264], ["S", "18h", 0.153, 0.847, 0.0636]], "relaxed_in": "r²SCAN+rVV10", "starting_structure": "a calculated one from the Alexandria database"}, "ground_state": {"method": "r²SCAN+rVV10", "program": "dft", "energy_above_hull_meV_per_atom": 47}, "notes_on_the_results": {"notes": ["By their coarse meshes of k-points, the list's energies can be several meV off.", "The magnetic order is undecided, since the lowest states are too close to rank with confidence. One of them has opposed spins and no net moment, and the values are for another.", "This is the lowest state found from four collinear starts. The list's distances and energies, per Pu, are from rougher runs with fewer k-points, on the structure to which parallel spins first relaxed. With the two compared states relaxed and with the full k-points, the best other state lies 0.3 meV per Pu higher. The gap depends on the order: in r²SCAN+rVV10 and on the same k-points, another state, with opposed spins and no net moment, has a gap that is 0.09 eV wider.", "Parallel spins gain 74 meV per Pu by a distortion that changes the crystal's symmetry, to which an opposed order led, and the comparison allows for that. Much of that gain may come from another filling of the f orbitals, and not from the atoms' moves.", "The list is from before parallel spins gained 74 meV per Pu, so its differences hold much of that gain, and aren't couplings of the spins.", "A run with spin–orbit coupling can settle in several states, so it was started both afresh and from the saved density of a run without the coupling. The start from the density gives the values with the coupling, since it ended 43 meV per Pu atom below the fresh start, which had a gap of 1.00 eV. These starts can't rule out a still lower state. Each run that read the density was on the DFT code, and its time includes a repeat of the run that saved it."]}}